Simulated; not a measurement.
{"formula": "Ca2SnSb4", "space_group": "P-4m2", "property": "Mössbauer parameters", "of": {"nucleus": "121Sb"}, "method": {"name": "r²SCAN+rVV10", "program": "dft", "known_error": "In our tests its isomer shifts missed 16 measured ones by 0.5 mm/s on average, and its quadrupole couplings missed 83 measured ones of various elements, three of them Sb's, by 10% in the median."}, "notes": ["The parameters are for atoms at rest. Velocities are for the γ ray of 37.13 keV. The coupling is eQVzz, for the ground level's tabulated quadrupole moment Q of −543 mb (Stone, IAEA, INDC(NDS)-0833, 2021). A site's number counts its element's sites in the structure's order.", "The isomer shift is against InSb, from the density at the nucleus by a straight line that is fitted to the measured shifts of 16 sites. In our tests that line put InSb itself at +0.47 mm/s, and not at zero. How well it ranks similar crystals hasn't been tested.", "Spin–orbit coupling is left out, which can move the gradients at and beside Sn and Sb. In our tests it moved some heavy elements' by next to nothing, and Bi's in Bi₂Se₃ by over half."], "structure": {"cell": {"a": 4.324, "c": 11.179}, "sites": [["Ca", "2g", 0, 0.5, 0.2752], ["Sn", "1a", 0, 0, 0], ["Sb", "1c", 0.5, 0.5, 0.5], ["Sb", "1d", 0, 0, 0.5], ["Sb", "2g", 0, 0.5, 0.8317]], "relaxed_in": "r²SCAN+rVV10", "starting_structure": "a calculated one from the Alexandria database"}, "values": {"sites": {"Sb1": {"isomer_shift_mm_per_s": -1.35, "quadrupole_coupling_mm_per_s": 19.93, "Vzz_1e21_V_per_m2": -45.5, "asymmetry": 0, "Vzz_axis": "along c"}, "Sb2": {"isomer_shift_mm_per_s": -1.33, "quadrupole_coupling_mm_per_s": 16.07, "Vzz_1e21_V_per_m2": -36.6, "asymmetry": 0, "Vzz_axis": "along c"}, "Sb3": {"isomer_shift_mm_per_s": -0.22, "quadrupole_coupling_mm_per_s": 16.7, "Vzz_1e21_V_per_m2": -38.1, "asymmetry": 0.08, "Vzz_axis": "at right angles to c"}}, "mean_isomer_shift_mm_per_s": -0.78}, "ground_state": {"method": "r²SCAN+rVV10", "program": "dft", "energy_above_hull_meV_per_atom": 53, "magnetic_order": "none"}, "notes_on_the_results": {"notes": ["By Löwdin's projections, Sb1's valence shell holds 1.69 s and 3.50 p electrons, of which the p orbital along the axis of Vzz holds 1.52 electrons, and the two across it 0.99 each on average; Sb2's valence shell holds 1.69 s and 3.48 p electrons, of which the p orbital along the axis of Vzz holds 1.47 electrons, and the two across it 1.01 each on average; Sb3's valence shell holds 1.62 s and 3.72 p electrons, of which the p orbital along the axis of Vzz holds 1.53 electrons, and the two across it 1.10 each on average. These counts move charge from anions to cations, so they compare only between sites with like neighbours, and to about 0.03 electron. In our tests such counts followed large changes of a gradient, but not always those of about 10%. In a few test crystals an s electron was worth about −19 mm/s of shift, and a p electron +1."]}, "run_times": {"this_property": ["r²SCAN+rVV10 single point with electric field gradients, 2 runs (7 atoms): 13 s (968 k-points) and 21 s (1,960 k-points) on 16 vCPUs (AMD EPYC).", "r²SCAN+rVV10 single point (7 atoms, 384 k-points): 43 s on 4 vCPUs (Intel Xeon).", "Together these used 12 vCPU-minutes."]}}